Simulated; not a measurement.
{"formula": "C12H10O16Tb2", "space_group": "P-1", "property": "relaxed structure and formation energy", "method": {"name": "r²SCAN+rVV10", "program": "our DFT code", "known_error": "On molecular and organic crystals with hydrogen in our tests, none with a Hubbard U, it put 14 formation energies 0.1 eV per atom below their measured enthalpies, and made volumes 5% too small, on average. Its competing phases and elements may have used one too. Put on one zero, their energies agreed within 0.13 meV per atom in nine of ten, but about one magnetic run in fifty ended in another state."}, "notes": ["The hull is built from a list of measured and predicted phases of these elements, in the same method. Most of those were relaxed by a learned potential and then loosely by DFT, which in a few left the potential's cell as it was.", "The formation energy leaves out zero-point energy, which matters with so much hydrogen.", "An organic compound can lie far above the hull and still keep, since its bonds change only over high barriers.", "The groups are judged by their atoms' distances, and leave out bonds to metals.", "A label such as H1 counts that element's sites, in the structure's order.", "Our list of phases has no other structure of this formula, so none was compared.", "Tb is calculated as trivalent, with its 4f electrons held in the core, so their moment and levels are left out. Its PAW file is pslibrary's, regenerated with an added f projector that was set by agreement with VASP.", "Holding 4f in the core leaves false steps in formation energy from one lanthanide to the next. In our tests against measurement, and relative to La₂O₃, the sesquioxides in plain r²SCAN are bound too weakly by 0.4 eV for each Pr, 0.25 for Nd and 0.1 for Sm, and too strongly by up to 0.1 for Tb to Er and 0.2 for Tm. Gd's and Lu's, with 4f in the valence, are 0.15 and 0.2 too weak on that scale. The steps are smaller in alloys. The energy above the hull mostly cancels these steps. A frozen 4f shell overstates the lanthanides' contraction. In our r²SCAN tests against measured cells, insulators' volumes were typically 2% too large with Pr or Nd and 1 to 2% too small with Dy to Tm, against 0.5% too large with Y, La or Lu. Tb's filled 4f level can really lie above the anions' bands, and narrow the gap greatly. Tb₂O₃'s measured optical gap is 3.8 eV (quoted by Gillen et al., arXiv:1208.0503), while in our test HSE06 gave 5.1 with Tb's 4f shell frozen.", "The gap in r²SCAN+rVV10 is usually too narrow, unless a real 4f level lies inside it."], "structure": {"cell": {"a": 6.021, "b": 8.557, "c": 8.891, "alpha": 110.44, "beta": 111.49, "gamma": 90.73}, "sites": [["Tb", "2i", 0.194, 0.1465, 0.3134], ["H", "2i", 0.0155, 0.163, 0.6005], ["H", "2i", 0.1716, 0.7738, 0.5361], ["H", "2i", 0.2882, 0.8643, 0.9708], ["H", "2i", 0.2499, 0.518, 0.1703], ["H", "2i", 0.3133, 0.7759, 0.7888], ["C", "2i", 0.1808, 0.2068, 0.9353], ["C", "2i", 0.3521, 0.3558, 0.9697], ["C", "2i", 0.3627, 0.5104, 0.0975], ["C", "2i", 0.3871, 0.5355, 0.5097], ["C", "2i", 0.4918, 0.3446, 0.8715], ["C", "2i", 0.4925, 0.8198, 0.2585], ["O", "2i", 0.0228, 0.8229, 0.5107], ["O", "2i", 0.0413, 0.1227, 0.7783], ["O", "2i", 0.1796, 0.1732, 0.0611], ["O", "2i", 0.2017, 0.8188, 0.8434], ["O", "2i", 0.1907, 0.439, 0.4263], ["O", "2i", 0.4174, 0.9346, 0.2023], ["O", "2i", 0.46, 0.1703, 0.589], ["O", "2i", 0.4237, 0.6895, 0.6094]], "relaxed_in": "r²SCAN+rVV10", "before_relaxation": {"source": "a measured one from the Crystallography Open Database", "space_group": "P-1", "cell": {"a": 6.219, "b": 8.579, "c": 8.911, "alpha": 110.89, "beta": 110.11, "gamma": 91.64}, "sites": [["Tb", "2i", 0.1902, 0.1464, 0.3145], ["H", "2i", 0.02, 0.177, 0.588], ["H", "2i", 0.128, 0.753, 0.513], ["H", "2i", 0.246, 0.846, 0.945], ["H", "2i", 0.2711, 0.5224, 0.1603], ["H", "2i", 0.294, 0.771, 0.8], ["C", "2i", 0.1855, 0.2069, 0.9385], ["C", "2i", 0.3529, 0.3564, 0.9708], ["C", "2i", 0.3632, 0.5133, 0.0955], ["C", "2i", 0.3931, 0.5381, 0.5117], ["C", "2i", 0.4923, 0.3427, 0.8742], ["C", "2i", 0.4974, 0.8243, 0.2586], ["O", "2i", 0.0288, 0.8175, 0.509], ["O", "2i", 0.0519, 0.122, 0.7825], ["O", "2i", 0.1833, 0.1756, 0.0631], ["O", "2i", 0.1919, 0.8106, 0.8364], ["O", "2i", 0.2031, 0.4424, 0.4362], ["O", "2i", 0.4036, 0.9309, 0.2019], ["O", "2i", 0.4303, 0.158, 0.5858], ["O", "2i", 0.4325, 0.6938, 0.6052]]}}, "values": {"formation_energy_eV_per_atom": -1.286, "energy_above_hull_meV_per_atom": 86, "band_gap_eV": 3.64, "gap_is_direct": false, "least_direct_gap_eV": 3.7, "density_g_per_cm3": 3.07, "volume_Å3_per_atom": 9.86, "magnetic_order_without_4f_moments": "none", "covalent_groups_of_non_metals_per_formula_unit": {"H2O": 4, "C10H2O8": 1, "C2O4": 1}, "dimensions_of_bonding": 3, "is_polar": false, "nearest_neighbours_Å": {"H–O": 0.97, "H–C": 1.09, "C–O": 1.24, "C–C": 1.39, "Tb–O": 2.3}, "neighbours": {"Tb": "8 O at 2.30 to 2.42 Å [TbO₈ triangular dodecahedron]", "H1 and H2": "1 O at 0.98 Å, facing 1 O at 1.69 to 1.70 Å (O–H···O 171 to 172°)", "H3 and H5": "1 O at 0.97 to 0.98 Å, facing 1 O at 1.78 to 1.87 Å (O–H···O 158 to 174°)", "H4": "1 C at 1.09 Å", "C1, C4 and C6": "2 O at 1.24 to 1.27 Å (123 to 127° apart) and 1 C at 1.50 to 1.54 Å", "C2 and C5": "3 C at 1.39 to 1.51 Å", "C3": "1 H at 1.09 Å and 2 C at 1.39 Å (C–C–C 121°)", "O1 and O4": "2 H at 0.97 to 0.98 Å (108 to 110° apart) and 1 Tb at 2.33 to 2.36 Å", "O2, O3, O5, O6, O7 and O8": "1 C at 1.24 to 1.27 Å and 1 Tb at 2.30 to 2.42 Å"}, "lowest_mixture_of_other_formulas": [{"formula": "H2O", "space_group": "R-3", "share_of_atoms": 0.375, "formation_energy_eV_per_atom": -1.067, "structure_is_from": "the Materials Project"}, {"formula": "Tb2(CO3)3", "space_group": "I2_13", "share_of_atoms": 0.35, "formation_energy_eV_per_atom": -2.482, "structure_is_by_analogy": true}, {"formula": "C", "share_of_atoms": 0.2}, {"formula": "CO2", "space_group": "Pa-3", "share_of_atoms": 0.075, "formation_energy_eV_per_atom": -1.384, "structure_is_from": "the Materials Project"}], "energy_above_that_mixture_meV_per_atom": 86}, "measured": ["Measured at an unlisted temperature: a = 6.219 Å, b = 8.579 Å, c = 8.911 Å, α = 110.89°, β = 110.11° and γ = 91.64° (Hou et al., CrystEngComm, 2011; COD 7205731). The relaxed volume is 4.1% smaller. In the measured cell, the relaxed fractional coordinates put every atom but H within 0.20 Å of its measured place, and every H within 0.29 Å. A measured place of H is often rough, above all where it was found with X-rays, which hardly see H and put it too near the atom that it is bonded to.", "Measured: volume 10.27 Å³/atom (293 K, diffraction)."], "notes_on_the_results": {"notes": ["DFT reaches this structure both by itself and after a learned potential has taken the relaxation's first steps. No distortion of lower symmetry was looked for, except any that an order of spins or orbitals brings, so the crystal may be unstable against one.", "The formation energy is relative to hcp Tb (taken without spin, though weak 5d moments would lower it by about 20 meV per atom), H₂ molecules, graphite and O₂ molecules.", "No moments survive from a start with parallel spins.", "The band gap is indirect, from the zone-boundary point k = (0.5, −0.5, 0) to the zone-boundary point k = (0, 0.5, 0). The least direct gap lies at the zone-boundary point k = (0, 0.5, 0). Here k is in the reciprocal axes of the conventional cell."]}, "run_times": {"relaxation_and_ground_state": ["The learned potential PET-OMat, first guess at the structure, which DFT may not use (40 atoms): 18 s on 4 vCPUs (AMD EPYC).", "Our DFT code, r²SCAN+rVV10 single point, 3 runs (40 atoms): from 14 s (36 k-points, spin-polarised) to 16 s (120 k-points) on 16 vCPUs (AMD EPYC), summing to 46 s.", "Our DFT code, r²SCAN+rVV10 relaxation, 2 runs (40 atoms): 20 s (24 k-points, 8 steps) and 25 s (36 k-points, 10 steps) on 16 vCPUs (AMD EPYC).", "Our DFT code, r²SCAN+rVV10 single point with band energies, 2 runs (40 atoms, 36 k-points): 15 s (bands at 52 k-points) and 26 s (bands at 113 k-points) on 16 vCPUs (AMD EPYC).", "Together these used 36 vCPU-minutes."]}}